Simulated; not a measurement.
{"formula": "Y3ReO7", "space_group": "C222_1", "property": "Bader charges", "method": {"name": "r²SCAN, with Bader's analysis of the density", "program": "our DFT code", "known_error": "In our tests on over 100 crystals, our DFT code's and VASP's mean charges of an element differed by 0.01 e in the median, and by about 0.3 e at most, in perchlorates, where our DFT code's match a calculation with all the electrons."}, "notes": ["Sites are numbered by element in the order of the structure's list, and are given only where an element's atoms differ by 0.05 e or more.", "A Bader charge is not an oxidation state: in a salt it's usually smaller, and in an alloy it also counts how the atoms share the space.", "Our own script averages the atoms' charges, and gives any maximum of the density on a bond between two like atoms of a non-metal or metalloid to those atoms.", "The values leave out spin–orbit coupling.", "The remaining notes are on the crystal's structure and ground state.", "The magnetic orders were compared without spin–orbit coupling, which is strong on Re, and can change which is lowest.", "r²SCAN can choose the wrong magnetic order, or give one to a crystal that really has none."], "caution": "The crystal's structure or ground state is in some doubt; see the notes after the results.", "values": {"mean_charges_e": {"Y": 2.25, "Re": 2.59, "O": -1.33}, "charges_of_unlike_sites_e": {"O1": -1.47, "O2": -1.25, "O3": -1.45, "O4": -1.25, "O5": -1.33}, "mean_basin_volumes_Å3": {"Y": 12.5, "Re": 10.7, "O": 13.8}}, "structure": {"cell": {"a": 7.478, "b": 10.467, "c": 7.395}, "sites": [["Y", "4a", 0.0379, 0, 0], ["Y", "8c", 0.2321, 0.2676, 0.7569], ["Re", "4a", 0.502, 0, 0], ["O", "4b", 0, 0.13, 0.25], ["O", "4b", 0, 0.5727, 0.25], ["O", "4b", 0, 0.8631, 0.25], ["O", "8c", 0.1748, 0.3705, 0.038], ["O", "8c", 0.2029, 0.378, 0.4762]], "relaxed_in": "r²SCAN", "starting_structure": "a calculated one from the Materials Cloud three-dimensional crystals database, as copied in the data set Massive Atomic Diversity"}, "ground_state": {"method": "r²SCAN", "program": "our DFT code", "energy_above_hull_meV_per_atom": 24, "magnetic_order": "antiferromagnetic"}, "notes_on_the_results": {"notes": ["The remaining notes are on the crystal's structure and ground state.", "Without a U, the gap in r²SCAN of a compound with moments on an open d shell can be several times too narrow."]}, "run_times": {"this_property": ["Our DFT code, r²SCAN single point with Bader charges (22 atoms, 128 k-points, spin-polarised): 42 s on 16 vCPUs (AMD EPYC)."]}}